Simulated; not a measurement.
{"formula": "La5GeBi4", "space_group": "I4/m", "property": "plasma frequency and Fermi velocity", "method": {"name": "r²SCAN+rVV10", "program": "The DFT code and BoltzTraP2 26.3.1", "known_error": "In our tests on 28 metals, its plasma frequencies missed the measured ones by 13% in the median and were mostly too high, most of all in the magnets Fe and FeSn, at 1.7 and 2.6 times the measured."}, "notes": ["BoltzTraP2 interpolated the bands from 282 irreducible k-points. The sums over the Fermi surface are at 300 K, without spin–orbit coupling. The plasma frequency is Drude's, unscreened. All electrons are taken to have one mean free path λ, which isn't calculated. Correlations that make electrons heavier are left out."], "caution": "The crystal's structure or ground state is in some doubt; see the notes after the results.", "structure": {"cell": {"a": 10.346, "c": 6.559}, "sites": [["La", "2a", 0, 0, 0], ["La", "8h", 0.2112, 0.4027, 0], ["Ge", "2b", 0, 0, 0.5], ["Bi", "8h", 0.0954, 0.698, 0]], "relaxed_in": "r²SCAN+rVV10", "starting_structure": "a calculated one from the Alexandria database"}, "values": {"plasma_frequency_eV": 2.55, "rms_fermi_velocity_1e5_m_per_s": 3.92, "resistivity_times_mean_free_path_1e-16_ohm_m2": 32.1, "lowest_plasma_frequency_eV": 2.43, "highest_plasma_frequency_eV": 2.78, "resistivity_times_mean_free_path_along_best_axis_1e-16_ohm_m2": 26.2, "resistivity_times_mean_free_path_along_worst_axis_1e-16_ohm_m2": 36.2}, "ground_state": {"method": "r²SCAN+rVV10", "program": "dft", "energy_above_hull_meV_per_atom": 66, "magnetic_order": "none"}, "notes_on_the_results": {"notes": ["The plasma frequency is 2.43 eV in the ab plane and 2.78 along c, with a root mean square of 2.55. On their own k-mesh, these sums have 0.57 states per eV and atom at the Fermi level.", "The resistivity times λ is 36.2 × 10⁻¹⁶ Ω m² in the ab plane and 26.2 along c, with a harmonic mean of 32.1.", "The remaining notes are on the crystal's structure and ground state.", "Spin–orbit coupling takes the ground state's density of states at the Fermi level from 0.55 to 0.40 per eV per atom. So large a change may come from a sharp peak, and is then unreliable."]}, "run_times": {"this_property": ["r²SCAN+rVV10 single point with band energies, 5 runs (10 atoms, 160 k-points): from 12 s (bands at 42 k-points) to 34 s (bands at 320 k-points) on 16 vCPUs (AMD EPYC), summing to 2.1 min.", "BoltzTraP2, band interpolation and Boltzmann transport, 3 runs (10 atoms, 7 bands): from 2 s (42 irreducible k-points) to 3 s (282 irreducible k-points) on 4 vCPUs, summing to 7 s.", "Together these used 34 vCPU-minutes."]}}